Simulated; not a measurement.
{"formula": "C10H8Cl2Cu2N2", "space_group": "P2_1/c", "property": "Bader charges", "method": {"name": "r²SCAN+rVV10, with Bader's analysis of the density", "program": "our DFT code", "known_error": "In our tests on over 100 crystals, our DFT code's and VASP's mean charges of an element differed by 0.01 e in the median, and by about 0.3 e at most, in perchlorates, where our DFT code's match a calculation with all the electrons."}, "notes": ["Sites are numbered by element in the order of the structure's list, and are given only where an element's atoms differ by 0.05 e or more.", "A Bader charge is not an oxidation state: in a salt it's usually smaller, and in an alloy it also counts how the atoms share the space.", "Our own script averages the atoms' charges, and gives any maximum of the density on a bond between two like atoms of a non-metal or metalloid to those atoms.", "The remaining notes are on the crystal's structure and ground state.", "r²SCAN binds monovalent Cu in halides too weakly against divalent Cu and the metal, by 0.3 to 0.5 eV for each Cu atom in our tests against measurement. So it makes the real CuCl, CuBr and CuI unstable, and halides with less Cu too stable.", "r²SCAN+rVV10 puts Cu's and Ag's filled d levels too high, so such a compound's gap is typically 0.6 to 1.1 eV too narrow, and can close."], "structure": {"cell": {"a": 3.661, "b": 12.656, "c": 11.197, "beta": 91.35}, "sites": [["N", "4e", 0.1197, 0.2223, 0.472], ["H", "4e", 0.139, 0.7358, 0.193], ["H", "4e", 0.2306, 0.5731, 0.6822], ["H", "4e", 0.2847, 0.0829, 0.1689], ["H", "4e", 0.3591, 0.2261, 0.6404], ["Cu", "4e", 0.2076, 0.0731, 0.4489], ["C", "4e", 0.0228, 0.0575, 0.9946], ["C", "4e", 0.0453, 0.7203, 0.6149], ["C", "4e", 0.0965, 0.6125, 0.6076], ["C", "4e", 0.1862, 0.1181, 0.0861], ["C", "4e", 0.2299, 0.2256, 0.0713], ["Cl", "4e", 0.3137, 0.4995, 0.15]], "relaxed_in": "r²SCAN+rVV10", "starting_structure": "a measured one from the Crystallography Open Database"}, "values": {"mean_charges_e": {"N": -1.31, "H": 0.09, "Cu": 0.67, "C": 0.19, "Cl": -0.67}, "charges_of_unlike_sites_e": {"C1": 0.0, "C2": 0.51, "C3": -0.02, "C4": -0.03, "C5": 0.51}, "mean_basin_volumes_Å3": {"N": 13.0, "H": 6.2, "Cu": 13.8, "C": 10.1, "Cl": 27.3}}, "ground_state": {"method": "r²SCAN+rVV10", "program": "our DFT code", "energy_above_hull_meV_per_atom": 248, "magnetic_order": "none"}, "run_times": {"this_property": ["Our DFT code, r²SCAN+rVV10 single point with Bader charges (48 atoms, 90 k-points): 18 s on 16 vCPUs (AMD EPYC)."]}}